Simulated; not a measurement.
{"film": "amorphous As₂Se₃", "guest": "Pb", "charge": "0", "method": "Plane-wave PAW DFT in our DFT code, at Γ, in fixed periodic cells with one added atom of the guest. Many starts were proposed by a learned potential, and r²SCAN found every structure here, with a cutoff of 330 eV, coarse grids and a held total spin. Energies are single points at those structures, with a free spin and the program's search for lower electronic states, in r²SCAN, r²SCAN+rVV10 and PBEsol at 570 eV, and in HSE06 and DD-PBE0 at 510 eV. (The cutoffs are smooth, and the program's warnings quote their upper ends, 10% higher.) Another method may prefer another site, spin or path than r²SCAN's. DD-PBE0 is PBE0 with 1/ε∞ of exact exchange, here 0.13. A full shell with a wide gap was tested for a magnetic state only in r²SCAN. There is no spin–orbit coupling, and no thermal or zero-point term. A cell's highest filled and lowest empty Kohn–Sham levels are given where they lie at the guest, shifted for its images, which can put them outside the gap.", "cells": "The film is modelled by 6 periodic cells, with no surface, which were chosen from 10 for a low energy and a wide gap. First a learned NEP potential quenched them from the melt at a median rate of about 0.5 K/ps under 0.3 GPa, and the learned PET-MAD-S 1.6 annealed those. r²SCAN, in an earlier build of our DFT code, then aged each by keeping whichever of over 100 local disturbances lowered it, and r²SCAN+rVV10 relaxed it to zero stress. This record uses 2 of them.", "check_against_measurements": "This film and charge haven't been checked. In the method's main check, which it missed, singly charged ions' barriers in SiO₂ and As₂Se₃ were about a quarter too low. Six looser comparisons were from 56% too low to 31% too high, and four disputed or doubtful measurements were missed by factors of 2 to 9.", "known_errors": "Cells' barriers scatter by a median 21% of their mean. A missed chain leaves a barrier too high, and a missed site too low. Searched twice as hard from another seed, 11 barriers under 2.8 eV moved by a mean of 7% (37% at worst). Higher ones are usually too high: 11 moved by a mean of 12% (39% at worst), mostly downwards. The RPA, at r²SCAN's structures, differed from 113 full shells' barriers by a mean of 4%, and VASP's r²SCAN from 14 barriers by 1%. In cells four times as large, 9 barriers at charge +1 moved by a mean of 1.4%, and 3 other saddles weren't found again. Real films have rarer and deeper traps, and other defects, than a few small cells do.", "film_alone": {"atoms_in_a_cell": {"As": 42, "Se": 63}, "density_g_per_cm3": 4.47, "r²SCAN_permittivity_at_Γ_as_a_median_of_three_cells": {"static": 10.57, "optical": 7.47}, "gap_at_Γ_eV": {"r²SCAN": 1.52, "r²SCAN+rVV10": 1.5, "PBEsol": 1.23, "HSE06": 2.0, "DD-PBE0": 2.0}, "flaws_summed_over_these_cells": {"As with 4 bonds": 1, "Se with 3 bonds": 2, "Se with 1 bonds": 1}}, "definitions": "A cell's barrier is the highest top on the lowest chain of hops found that takes the guest from its lowest site to a site at least 10 Å away, and counts from the lowest site. The search, in r²SCAN, pulled the guest from the low sites in many directions, ran elastic bands between some of them, converged the saddles that mattered, and relaxed to both sides of each. The other methods were run only at the first site and r²SCAN's one or two highest tops, so they can miss their own highest. It's that atom's own barrier, with no field and no other defect. The charge is the whole cell's, and the barrier has no correction for its images. The film's strain energy is that of its atoms as they stand, with the guest taken away, over the untouched film. Its lasting change compares the last site with the first, each emptied and relaxed. Two of the film's atoms count as bonded up to 0.33 Å over their covalent radii's sum, unless both are Si, Ge, B or P and they share two or more N, O or C neighbours. A bond is listed as broken or made only if their distance also changes by over 0.5 Å, and a metal's contacts with metals, Si or Ge aren't listed.", "this_charge's_mean_energy_over_the_stablest_at_mid-gap_eV": {"r²SCAN": 0.0, "HSE06": 0.0}, "mean_barrier_eV": {"r²SCAN": 1.43, "r²SCAN+rVV10": 1.42, "PBEsol": 1.08, "HSE06": 1.45, "DD-PBE0": 1.35}, "methods_spread_percent_of_r²SCAN's": 26, "methods_agree_on_the_cells'_order": true, "rates": {"about": "log₁₀ of the rate a second of such a move, from each method's mean barrier, with an assumed prefactor of 10¹³ a second, no field, and the film and the charge unchanged. An error of 0.2 eV is 1.5 powers of ten at 400 °C.", "100 °C": {"r²SCAN": -6.3, "r²SCAN+rVV10": -6.2, "PBEsol": -1.6, "HSE06": -6.6, "DD-PBE0": -5.2, "r²SCAN's_slowest_and_fastest_cells": [-7.2, -5.4]}, "400 °C": {"r²SCAN": 2.3, "r²SCAN+rVV10": 2.4, "PBEsol": 4.9, "HSE06": 2.1, "DD-PBE0": 2.9, "r²SCAN's_slowest_and_fastest_cells": [1.8, 2.8]}}, "by_cell": {"cell 1": {"search": "84 pulls and 3 bands met 79 sites and 7 converged saddles, in 5,169 force calls, of which the last 3,712 gained little or nothing.", "barrier_eV": {"r²SCAN": 1.49, "r²SCAN+rVV10": 1.49, "PBEsol": 1.11, "HSE06": 1.61, "DD-PBE0": 1.43}, "r²SCAN": {"lowest_site": {"film's_bonds_changed": {"broken": {"Se–Se": 1}}, "neighbours_Å": "Se 2.76, Se 2.78, Se 3.23", "guest's_Bader_charge_e": 0.9, "cell's_moment_μB": 0, "film's_strain_energy_eV": 1.92, "atoms_within_3.6_Å_of_the_guest_xyz": "Se -0.04 2.43 1.31; Se 2.77 -0.05 0.24; Se 1.09 1.17 -2.80; Se -2.55 -0.34 2.17; Se 0.31 -2.89 1.70; Se 1.22 -2.34 -2.21"}, "highest_top": {"distance_from_the_lowest_site_Å": 4.9, "film's_bonds_changed_since_then": "none", "neighbours_Å": "Se 2.77, Se 2.85, Se 2.92, As 3.08, As 3.21", "guest's_Bader_charge_e": 0.9, "cell's_moment_μB": 0, "film's_strain_energy_eV": 2.67, "atoms_within_3.6_Å_of_the_guest_xyz": "Se -1.48 -1.63 -1.69; Se 2.09 -0.38 -1.90; Se -0.64 1.85 -2.17; As -0.80 0.27 2.97; As -0.10 -0.42 -3.18; As 1.85 -2.80 -1.02"}, "hops": [{"top_eV": 1.49, "neighbours_at_the_top_Å": "Se 2.77, Se 2.85, Se 2.92, As 3.08, As 3.21", "next_site_eV": 0.69, "neighbours_there_Å": "Se 2.82, Se 2.85, Se 2.94, As 3.25", "guest_moves_Å": 5.7, "film's_largest_move_Å": 1.1, "lesser_sites_passed": 2}, {"top_eV": 1.09, "neighbours_at_the_top_Å": "Se 2.83, Se 2.88, Se 2.96", "next_site_eV": 0.19, "neighbours_there_Å": "Se 2.82, Se 2.86, Se 3.11, As 3.24, Se 3.26", "guest_moves_Å": 3.7, "film's_largest_move_Å": 2.1, "lesser_sites_passed": 1}, {"top_eV": 1.47, "neighbours_at_the_top_Å": "Se 2.90, Se 2.96, Se 3.04, As 3.21", "next_site_eV": 0.93, "neighbours_there_Å": "Se 2.79, Se 2.95, Se 2.99, Se 3.15", "guest_moves_Å": 4.6, "film's_largest_move_Å": 1.3, "lesser_sites_passed": 1}], "film's_bonds_changed_at_the_end": {"broken": {"As–Se": 2}, "made": {"As–Se": 1}}, "lasting_change_in_the_film_eV": 1.45}}, "cell 2": {"search": "140 pulls and 7 bands met 101 sites and 19 converged saddles, in 6,844 force calls, of which the last 3,783 gained little or nothing.", "barrier_eV": {"r²SCAN": 1.36, "r²SCAN+rVV10": 1.36, "PBEsol": 1.05, "HSE06": 1.3, "DD-PBE0": 1.26}, "r²SCAN": {"lowest_site": {"film's_bonds_changed": {"broken": {"As–Se": 3}, "made": {"As–As": 1, "As–Se": 1}}, "neighbours_Å": "Se 2.85, Se 2.91, Se 2.96", "guest's_Bader_charge_e": 0.95, "cell's_moment_μB": 0, "film's_strain_energy_eV": 1.87, "atoms_within_3.6_Å_of_the_guest_xyz": "Se 0.32 2.83 0.16; Se -1.94 0.45 -2.12; Se -2.24 0.09 1.93; Se 2.45 -0.97 -2.05; Se 1.22 1.25 2.85; Se -1.64 -3.08 -0.34; Se 1.43 -2.76 1.74"}, "highest_top": {"distance_from_the_lowest_site_Å": 5.3, "film's_bonds_changed_since_then": {"broken": {"As–Se": 1}, "made": {"As–Se": 1}}, "neighbours_Å": "Se 2.69, Se 3.05, As 3.25", "guest's_Bader_charge_e": 0.88, "cell's_moment_μB": 0, "film's_strain_energy_eV": 2.48, "atoms_within_3.6_Å_of_the_guest_xyz": "Se 1.18 2.41 0.02; Se 1.24 -1.14 2.54; As -1.56 1.14 -2.61; Se 2.72 -0.24 -1.82; Se -1.49 1.12 2.78; As -0.15 -3.57 0.02; Se -2.37 -2.68 -0.37"}, "hops": [{"top_eV": 0.83, "neighbours_at_the_top_Å": "Se 2.72, Se 2.77", "next_site_eV": 0.3, "neighbours_there_Å": "Se 2.87, Se 2.88, Se 3.20", "guest_moves_Å": 3.7, "film's_largest_move_Å": 1.2}, {"top_eV": 1.36, "neighbours_at_the_top_Å": "Se 2.69, Se 3.05, As 3.25", "next_site_eV": 0.38, "neighbours_there_Å": "Se 2.93, Se 2.96, Se 2.97, Se 3.11, Se 3.13, As 3.24", "guest_moves_Å": 8.1, "film's_largest_move_Å": 1.6, "lesser_sites_passed": 6}, {"top_eV": 1.19, "neighbours_at_the_top_Å": "Se 2.97, Se 2.97, Se 2.98, As 3.02", "next_site_eV": 0.78, "neighbours_there_Å": "Se 2.79, As 2.93, As 3.03, Se 3.04, Se 3.25", "guest_moves_Å": 4.8, "film's_largest_move_Å": 1.4}], "film's_bonds_changed_at_the_end": {"broken": {"As–Se": 3}, "made": {"As–Se": 3}}, "lasting_change_in_the_film_eV": 0.93}}}, "doubts": ["Some of these results are doubtful; see the notes after them."], "notes_on_the_results": {"doubts": ["In cell 1 the guest leaves the film damaged, so a lower way probably exists, which may be a collective one.", "At the lowest site in cell 2, the guest binds to or undoes a flaw of the cell's own (Se with 1 bonds), which may hold some of the charge, and may be rarer in a real film.", "In cell 2 the guest leaves the film damaged, so a lower way probably exists, which may be a collective one."]}, "run_times": ["further relaxations at one charge, in r²SCAN at the searches' cutoff, in our DFT code, 2 runs (106 atoms): 121 to 126 s each on one H100.", "a stretch of the search for hops, in r²SCAN at the searches' cutoff, in our DFT code, 2 runs (106 atoms): 580 to 773 s each on one H100.", "single points in r²SCAN, with the search for lower states, in our DFT code, 6 runs (105 to 106 atoms): 856 to 5,171 s each on 8 vCPUs (AMD EPYC 9755).", "single points in r²SCAN, then r²SCAN+rVV10, then PBEsol, with the search for lower states, in our DFT code, 6 runs (106 atoms): 456 to 684 s each on 8 vCPUs (AMD EPYC 9755).", "single points in HSE06, then DD-PBE0, with the search for lower states, in our DFT code, 6 runs (106 atoms): 47 to 56 s each on one H100.", "relaxations of the film with the guest taken out, in r²SCAN at the searches' cutoff, in our DFT code, 2 runs (105 atoms): 606 to 837 s each on 4 vCPUs (AMD EPYC 9755)."]}